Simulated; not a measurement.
{"material": "amorphous SiO₂/largely crystalline HfO₂ with an oxide layer of 75% Po and 25% Ra", "family": "dipole layers between amorphous silica and largely crystalline hafnia", "design": {"dopant": "Ra", "codopant": "Po", "share": 75}, "added_cations_1e14_per_cm2": {"Po": 5.44, "Ra": 1.81}, "method": "Learned potentials made this structure. NEP89 quenched the two films, and PET-MAD relaxed them, and then, with every mass set to 25 u, melted the middle of the stack at 5000 K, held it at 3200 K for 4.5 ps, cooled it to 1400 K in 9 ps and then to 100 K, and relaxed it. r²SCAN at 500 eV (PAW, Γ point, dipole correction) then relaxed it for up to 12 steps, towards 0.12 eV/Å. Atoms tagged 0 stayed where the potentials put them, and those tagged 2 moved as one body. The undoped stacks' and crystalline oxides' values were calculated beforehand in the DFT code, with the same PAW files. A threshold shift is the vacuum step of a blank, which is the same stack with a layer of HfO₂, less this stack's.", "check_against_measurements": "This method missed its check: for six elements, differences between mean shifts were 0.32 V off, where 0.25 was allowed and predicting no change gives 0.44. That supports a large change's direction, and not its size. The other quantities are unchecked. No measured shift was compared for Po. No measured shift was compared for Ra.", "limits": "There is no silicon channel, gate metal or fixed charge, and the layer was put at the interface by hand. The potentials have no explicit long-range electrostatics. PET-MAD's energies favour large dipoles more than r²SCAN's do, so it probably exaggerates differences between layers. The slab's free faces can set its gap. The melt's height is fixed by an assumed volume for each oxide, which the added thickness mostly repeats.", "note": "This is one small glass. Its step scatters from glass to glass by 0.6 to 1.2 V, depending on the layer, so only the mean of many is a prediction. A state's shares are as the DFT code divides it among the atoms, and another division would give other shares.", "zero_of_the_shifts": "The blank only adds HfO₂ to HfO₂, which should shift nothing, yet its vacuum step lies 0.26 ± 0.05 V from that of the stack with no layer, for an unknown cause. So the zero of these shifts is unsure by about that much, and those from the blank were mostly more negative than the measured ones.", "threshold_shift_of_all_cells_V": {"mean": -1.266, "standard_error": 0.074, "cells": 126, "mean_from_the_stack_with_no_layer": -0.997}, "r2SCAN": {"vacuum_step_hafnia_less_silica_eV": -0.738, "slab_gap_eV": 3.426, "highest_filled_state_shares": {"Si": 0.0, "O": 0.95, "Hf": 0.05, "Po": 0.0, "Ra": 0.0}, "lowest_empty_state_shares": {"Si": 0.02, "O": 0.49, "Hf": 0.13, "Po": 0.36, "Ra": 0.0}, "threshold_shift_V": -0.654, "largest_force_left_eV_per_angstrom": 0.075, "dopants": {"Po": {"effective_coordination_number": 3.87, "oxygen_bond_angstrom": 2.09, "share_of_its_oxygens_on_Si": 0.5, "share_of_its_oxygens_on_Hf": 0.5}, "Ra": {"effective_coordination_number": 7.38, "oxygen_bond_angstrom": 2.919, "share_of_its_oxygens_on_Si": 0.25, "share_of_its_oxygens_on_Hf": 0.75}}, "Si_O_Si_bridges": 41, "oxygens_on_one_Si": 14, "O_O_bonds": 0}, "structure_from_the_learned_potentials": {"cell_angstrom": [10.5, 10.5, 30.0], "elements": "Si O O O O O O O O O Si Si O Si O O O O O Si O O Si Si Si O O Si O O O O O Si Si Si Si O O O Si O Si O O Si O Si O O O O O O O Si Si O O Si O Si Si O O Si O O O O O Si Hf Hf O Hf Hf O O O Hf O Hf O O O O O O O O O O O Hf Hf O O O O O O O O O O O Hf O O O Hf O Hf Hf O Hf O O Hf O Hf Hf O O Hf O O Hf O O Hf Hf O Hf O O O Hf O Hf O O Hf O O Po Po O Po O O Po Ra O Po O Ra O O O Po O O O O", "tags": "0100100000001111101000011001101000111101010101101010101100100110000111101112121222122222222111221122211212211212121112121222111221112121111212211111111111111111111111", "positions_angstrom": [[1.001, 0.464, 6.403], [0.664, 9.203, 10.115], [0.733, 9.462, 5.777], [10.414, 1.648, 6.062], [2.63, 7.666, 10.576], [9.079, 9.995, 8.741], [3.467, 5.588, 7.616], [7.79, 6.24, 5.415], [2.524, 7.428, 5.79], [0.857, 7.606, 7.728], [3.625, 1.691, 6.867], [9.263, 5.832, 5.998], [9.186, 1.248, 12.536], [1.158, 6.812, 13.379], [0.998, 1.72, 16.348], [6.662, 4.107, 12.219], [7.827, 4.797, 9.924], [1.061, 4.887, 7.965], [0.479, 7.672, 12.204], [0.24, 6.236, 8.358], [2.949, 3.075, 7.354], [9.174, 3.035, 8.095], [0.988, 7.881, 6.126], [7.619, 5.213, 11.497], [10.163, 4.299, 12.78], [4.939, 6.402, 5.467], [7.831, 2.153, 6.037], [9.505, 1.988, 11.169], [7.447, 8.721, 13.399], [4.55, 7.909, 7.547], [4.934, 2.183, 10.032], [6.599, 3.22, 8.095], [0.977, 0.293, 8.009], [2.572, 4.368, 8.228], [5.309, 4.035, 13.145], [0.051, 10.412, 9.258], [1.176, 8.651, 15.541], [7.395, 9.082, 10.641], [10.41, 6.859, 5.405], [0.933, 5.223, 13.184], [3.802, 6.824, 6.582], [8.154, 2.327, 10.301], [9.294, 2.764, 6.471], [8.968, 5.291, 12.373], [5.089, 1.95, 6.199], [6.881, 8.301, 12.007], [2.906, 3.95, 9.788], [7.906, 3.385, 9.072], [10.404, 3.337, 11.51], [3.947, 0.714, 8.1], [2.768, 1.585, 11.334], [9.305, 6.053, 7.622], [0.015, 1.173, 10.22], [6.349, 5.993, 7.577], [0.257, 6.515, 9.939], [3.647, 2.847, 10.783], [7.565, 9.588, 9.071], [6.233, 4.165, 5.64], [2.556, 8.137, 16.214], [6.339, 5.727, 5.97], [6.504, 0.295, 8.845], [5.017, 0.724, 9.304], [1.003, 7.758, 10.685], [2.498, 0.951, 5.955], [7.126, 8.416, 8.052], [6.422, 2.822, 6.508], [9.533, 4.225, 5.746], [6.99, 6.679, 11.681], [5.4, 7.058, 9.765], [9.854, 3.462, 14.145], [4.546, 10.068, 10.338], [5.906, 7.376, 8.282], [1.992, 3.431, 20.23], [8.867, 3.639, 20.429], [5.493, 9.641, 18.732], [8.933, 7.12, 24.166], [5.444, 8.528, 20.378], [1.929, 8.374, 22.581], [3.72, 9.717, 20.991], [1.933, 0.4, 22.776], [3.682, 9.786, 23.065], [5.432, 8.374, 22.583], [5.235, 3.319, 20.307], [0.185, 5.97, 24.589], [3.682, 3.163, 24.536], [8.932, 5.648, 22.78], [0.182, 8.41, 24.538], [5.43, 3.124, 22.58], [7.178, 3.162, 24.536], [7.182, 8.413, 24.541], [3.683, 0.723, 24.59], [9.416, 8.576, 19.193], [3.641, 4.494, 20.903], [2.946, 1.562, 14.514], [3.682, 4.535, 23.065], [0.182, 9.785, 23.068], [0.207, 9.263, 16.65], [1.198, 6.693, 18.566], [0.183, 3.162, 24.534], [7.181, 0.723, 24.594], [1.933, 3.125, 22.58], [7.143, 9.71, 20.965], [0.252, 4.255, 20.928], [3.683, 5.972, 24.592], [7.954, 6.392, 16.993], [8.931, 8.374, 22.583], [5.434, 0.399, 22.776], [0.468, 0.489, 17.73], [4.897, 7.261, 17.133], [5.431, 5.649, 22.777], [0.528, 7.298, 14.815], [7.182, 9.785, 23.07], [2.208, 10.077, 18.511], [1.934, 7.12, 24.163], [7.523, 1.95, 17.803], [5.27, 4.835, 18.774], [4.786, 1.113, 14.962], [8.931, 0.398, 22.781], [4.457, 10.022, 16.089], [5.433, 1.87, 24.164], [3.835, 7.555, 19.36], [8.932, 1.871, 24.165], [5.432, 7.12, 24.166], [7.18, 5.974, 24.59], [3.422, 1.954, 20.412], [2.207, 0.324, 20.412], [2.755, 7.082, 13.327], [0.183, 0.723, 24.59], [1.933, 1.872, 24.163], [9.128, 5.718, 19.556], [0.279, 10.089, 20.937], [7.216, 5.736, 18.63], [7.181, 4.536, 23.065], [6.666, 1.12, 16.041], [0.183, 4.536, 23.064], [9.38, 0.679, 15.141], [7.023, 4.275, 20.914], [8.15, 3.782, 18.522], [8.861, 10.287, 20.22], [1.935, 5.65, 22.773], [3.932, 9.073, 17.736], [3.678, 8.414, 24.535], [8.931, 3.124, 22.581], [3.574, 5.85, 18.28], [8.945, 0.425, 18.128], [1.409, 9.742, 14.349], [0.023, 7.144, 20.096], [0.872, 1.274, 14.33], [5.123, 8.304, 12.188], [3.539, 10.242, 12.064], [8.35, 3.038, 16.249], [5.108, 0.367, 13.142], [4.227, 6.617, 11.396], [10.292, 4.969, 16.767], [3.244, 5.498, 16.215], [8.089, 2.099, 14.449], [2.319, 4.283, 18.528], [7.848, 8.828, 16.0], [4.108, 3.719, 12.062], [5.888, 2.151, 18.878], [5.474, 2.992, 14.333], [4.157, 6.929, 15.165], [6.671, 7.126, 19.859], [8.454, 1.751, 20.143], [0.948, 1.759, 19.377], [5.006, 5.552, 13.616]]}, "structure_after_r2SCAN": {"cell_angstrom": [10.5, 10.5, 30.0], "elements": "Si O O O O O O O O O Si Si O Si O O O O O Si O O Si Si Si O O Si O O O O O Si Si Si Si O O O Si O Si O O Si O Si O O O O O O O Si Si O O Si O Si Si O O Si O O O O O Si Hf Hf O Hf Hf O O O Hf O Hf O O O O O O O O O O O Hf Hf O O O O O O O O O O O Hf O O O Hf O Hf Hf O Hf O O Hf O Hf Hf O O Hf O O Hf O O Hf Hf O Hf O O O Hf O Hf O O Hf O O Po Po O Po O O Po Ra O Po O Ra O O O Po O O O O", "tags": "0100100000001111101000011001101000111101010101101010101100100110000111101112121222122222222111221122211212211212121112121222111221112121111212211111111111111111111111", "positions_angstrom": [[1.001, 0.464, 6.403], [0.692, 9.205, 10.092], [0.733, 9.462, 5.777], [10.414, 1.648, 6.062], [2.638, 7.577, 10.515], [9.079, 9.995, 8.741], [3.467, 5.588, 7.616], [7.79, 6.24, 5.415], [2.524, 7.428, 5.79], [0.857, 7.606, 7.728], [3.625, 1.691, 6.867], [9.263, 5.832, 5.998], [9.287, 1.327, 12.539], [1.254, 6.869, 13.33], [1.264, 1.781, 16.1], [6.828, 4.169, 12.302], [7.854, 4.8, 9.921], [1.061, 4.887, 7.965], [0.529, 7.72, 12.181], [0.24, 6.236, 8.358], [2.949, 3.075, 7.354], [9.174, 3.035, 8.095], [0.988, 7.881, 6.126], [7.72, 5.272, 11.488], [10.294, 4.367, 12.693], [4.939, 6.402, 5.467], [7.831, 2.153, 6.037], [9.552, 2.027, 11.136], [7.512, 8.762, 13.392], [4.55, 7.909, 7.547], [4.967, 2.228, 9.977], [6.599, 3.22, 8.095], [0.977, 0.293, 8.009], [2.572, 4.368, 8.228], [5.413, 4.151, 13.13], [0.053, 10.405, 9.253], [1.217, 8.741, 15.423], [7.421, 9.104, 10.636], [10.41, 6.859, 5.405], [1.094, 5.281, 13.045], [3.802, 6.824, 6.582], [8.173, 2.333, 10.304], [9.294, 2.764, 6.471], [9.105, 5.378, 12.31], [5.089, 1.95, 6.199], [6.923, 8.338, 12.012], [2.932, 4.008, 9.786], [7.906, 3.385, 9.072], [10.461, 3.384, 11.424], [3.947, 0.714, 8.1], [2.83, 1.719, 11.363], [9.305, 6.053, 7.622], [0.042, 1.172, 10.21], [6.349, 5.993, 7.577], [0.23, 6.53, 9.934], [3.726, 2.931, 10.753], [7.565, 9.588, 9.071], [6.233, 4.165, 5.64], [2.665, 8.354, 16.032], [6.339, 5.727, 5.97], [6.504, 0.295, 8.845], [5.014, 0.727, 9.313], [1.032, 7.76, 10.652], [2.498, 0.951, 5.955], [7.126, 8.416, 8.052], [6.422, 2.822, 6.508], [9.533, 4.225, 5.746], [7.063, 6.718, 11.66], [5.432, 7.045, 9.765], [10.028, 3.543, 14.066], [4.502, 10.158, 10.395], [5.906, 7.376, 8.282], [2.013, 3.644, 20.072], [8.896, 3.874, 20.285], [5.562, 9.866, 18.566], [8.971, 7.376, 23.999], [5.525, 8.775, 20.242], [1.967, 8.63, 22.415], [3.774, 9.962, 20.817], [1.97, 0.655, 22.609], [3.72, 10.042, 22.898], [5.469, 8.63, 22.417], [5.252, 3.532, 20.16], [0.223, 6.226, 24.422], [3.719, 3.419, 24.37], [8.97, 5.903, 22.613], [0.22, 8.666, 24.371], [5.468, 3.379, 22.413], [7.216, 3.418, 24.369], [7.219, 8.668, 24.374], [3.721, 0.979, 24.423], [9.421, 8.758, 19.062], [3.655, 4.742, 20.714], [3.09, 1.27, 14.079], [3.72, 4.791, 22.898], [0.22, 10.04, 22.901], [0.301, 9.388, 16.552], [1.263, 6.916, 18.446], [0.22, 3.417, 24.368], [7.219, 0.978, 24.428], [1.97, 3.38, 22.413], [7.188, 9.971, 20.796], [0.291, 4.495, 20.758], [3.72, 6.228, 24.426], [7.952, 6.516, 16.842], [8.969, 8.63, 22.417], [5.472, 0.654, 22.609], [0.56, 0.667, 17.534], [4.968, 7.41, 17.044], [5.469, 5.905, 22.61], [0.625, 7.316, 14.781], [7.219, 10.041, 22.903], [2.3, 10.311, 18.334], [1.971, 7.375, 23.997], [7.614, 2.144, 17.784], [5.277, 5.026, 18.634], [4.946, 1.179, 14.86], [8.969, 0.654, 22.614], [4.663, 10.053, 15.902], [5.47, 2.126, 23.997], [3.874, 7.804, 19.214], [8.97, 2.126, 23.998], [5.469, 7.376, 23.999], [7.218, 6.229, 24.423], [3.465, 2.188, 20.261], [2.264, 0.544, 20.242], [2.837, 7.202, 13.298], [0.22, 0.978, 24.424], [1.971, 2.127, 23.996], [9.15, 5.931, 19.419], [0.341, 10.318, 20.764], [7.219, 5.931, 18.482], [7.218, 4.791, 22.898], [6.807, 1.254, 15.918], [0.221, 4.791, 22.898], [9.514, 0.82, 15.104], [7.051, 4.504, 20.754], [8.161, 4.001, 18.394], [8.936, 10.492, 20.066], [1.972, 5.905, 22.606], [4.007, 9.245, 17.621], [3.716, 8.669, 24.368], [8.969, 3.38, 22.414], [3.583, 6.052, 18.197], [9.056, 0.605, 17.994], [1.299, 9.77, 14.154], [0.036, 7.334, 19.931], [0.875, 1.299, 14.142], [5.189, 8.342, 12.184], [3.636, 10.469, 12.202], [8.524, 3.157, 16.201], [5.382, 0.499, 13.04], [4.276, 6.702, 11.394], [10.42, 5.1, 16.64], [3.279, 5.686, 16.106], [8.185, 2.223, 14.463], [2.311, 4.481, 18.364], [7.884, 9.003, 16.022], [4.278, 3.843, 11.975], [5.912, 2.363, 18.725], [5.503, 3.111, 14.333], [4.256, 7.087, 15.095], [6.709, 7.361, 19.705], [8.478, 1.974, 19.919], [0.994, 1.971, 19.18], [5.081, 5.657, 13.587]]}, "run_times": ["melt and quench of 2 cells with the learned potential PET-MAD, 64 runs (166 atoms): 2,063 to 6,003 s each on 4 vCPUs (AMD EPYC, Intel Xeon).", "r²SCAN relaxation, 128 runs (166 atoms): 557 to 3,109 s each on 16 vCPUs (AMD EPYC, Intel Xeon).", "HSE06 single point, 4 runs (166 atoms): 847 to 1,569 s each on 16 vCPUs (AMD EPYC, Intel Xeon)."]}